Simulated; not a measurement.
{"material": "amorphous SiO₂/largely crystalline HfO₂ with an oxide layer of Sr, at 10.9×10¹⁴ cations/cm²", "family": "thinner and thicker dipole layers between amorphous silica and largely crystalline hafnia", "design": {"dopant": "Sr", "codopant": null, "share": 50, "cations": 12}, "added_cations_1e14_per_cm2": {"Sr": 10.88}, "method": "Learned potentials made this structure. NEP89 quenched the two films, and PET-MAD relaxed them, and then, with every mass set to 25 u, melted the middle of the stack at 5000 K, held it at 3200 K for 4.5 ps, cooled it to 1400 K in 9 ps and then to 100 K, and relaxed it. r²SCAN at 500 eV (PAW, Γ point, dipole correction) then relaxed it for up to 12 steps, towards 0.12 eV/Å. Atoms tagged 0 stayed where the potentials put them, and those tagged 2 moved as one body. The undoped stacks' and crystalline oxides' values were calculated beforehand in the DFT code, with the same PAW files. A threshold shift is the vacuum step of a blank, which is the same stack with a layer of HfO₂, less this stack's. The blank's layer has as many cations as this one. What HSE06 adds to the blank is taken from a blank with eight. No cell was tested for whether bonds still join the silica to the hafnia.", "check_against_measurements": "At this dose the method failed its check. With La, Al and Y, mean shifts from the blank were 0.37 V off, where predicting no shift gives 0.29, though the three came out in the measured order. From the stack with no layer, which wasn't the check's zero, they were 0.20 V off. The measured values were interpolated or scaled from other doses, and the other elements and quantities are unchecked at this one. Measured with Sr alone, in other stacks: the most negative of five caps of unknown dose (Kirsch et al., Applied Physics Letters, 2008), whose shifts were 0.25 to 0.6 V in size (Sivasubramani et al., VLSI Symposium 2007).", "limits": "There is no silicon channel, gate metal or fixed charge, and the layer was put at the interface by hand. The potentials have no explicit long-range electrostatics. PET-MAD's energies favour large dipoles more than r²SCAN's do, so it probably exaggerates differences between layers. The slab's free faces can set its gap. The melt's height is fixed by an assumed volume for each oxide, which the added thickness mostly repeats.", "note": "This is one small glass. Its step scatters from glass to glass by 0.6 to 1.2 V, depending on the layer, so only the mean of many is a prediction. A state's shares are as the DFT code divides it among the atoms, and another division would give other shares.", "zero_of_the_shifts": "The blank only adds HfO₂ to HfO₂, which should shift nothing, yet its vacuum step lies 0.41 ± 0.05 V from that of the stack with no layer, for an unknown cause. So the zero of these shifts is unsure by about that much, and those from the blank were mostly more negative than the measured ones.", "threshold_shift_of_all_cells_V": {"mean": -1.608, "standard_error": 0.092, "cells": 128, "mean_from_the_stack_with_no_layer": -1.198}, "r2SCAN": {"vacuum_step_hafnia_less_silica_eV": -1.23, "slab_gap_eV": 3.35, "highest_filled_state_shares": {"Si": 0.04, "O": 0.95, "Hf": 0.0, "Sr": 0.01}, "lowest_empty_state_shares": {"Si": 0.0, "O": 0.48, "Hf": 0.52, "Sr": 0.0}, "threshold_shift_V": 0.588, "largest_force_left_eV_per_angstrom": 0.077, "dopants": {"Sr": {"effective_coordination_number": 5.17, "oxygen_bond_angstrom": 2.52, "share_of_its_oxygens_on_Si": 0.51, "share_of_its_oxygens_on_Hf": 0.6}}, "Si_O_Si_bridges": 39, "oxygens_on_one_Si": 18, "O_O_bonds": 0}, "structure_from_the_learned_potentials": {"cell_angstrom": [10.5, 10.5, 31.0], "elements": "Si Si O O Si O Si O Si Si O O O O O O Si O O Si O O Si O O O O O Si O O O O Si O O Si Si O O Si O Si Si O O Si Si O O O O O O Si O O O O O O O Si O O Si O Si Si O O Si O O O O O O Hf O Hf O O O Hf O O O O O O O Hf O O Hf O O O Hf O Hf Hf Hf Hf O Hf O Hf Hf O Hf O O O O O Hf O O Hf Hf O O Hf Hf O O O O O O O O O Hf Hf O O O Hf O Hf Hf Sr Sr O O O O O Sr Sr Sr Sr O O Sr O O O O Sr Sr Sr Sr Sr O", "tags": "010100001110000111011110010011111110011000011100010101100011100111101110222111122111211111221222111121221221211221212112212121111211122211211112111111111111111111111111", "positions_angstrom": [[4.026, 0.804, 6.312], [8.951, 5.986, 12.638], [7.85, 9.579, 5.466], [8.126, 7.032, 9.569], [6.425, 9.243, 6.224], [7.815, 1.216, 8.68], [9.622, 6.257, 6.141], [5.628, 2.714, 8.959], [4.463, 8.119, 10.755], [3.318, 2.817, 11.918], [1.428, 7.187, 11.836], [0.784, 2.546, 5.621], [5.471, 4.987, 5.672], [0.204, 5.222, 5.441], [9.85, 6.064, 7.76], [5.514, 7.658, 9.608], [7.091, 2.418, 9.528], [1.414, 0.333, 10.057], [6.724, 6.075, 7.733], [6.592, 6.443, 9.312], [4.212, 6.428, 15.168], [3.832, 3.722, 10.624], [3.494, 7.446, 16.262], [9.876, 7.841, 5.794], [8.093, 5.905, 5.632], [4.79, 9.67, 11.191], [2.8, 4.302, 5.56], [1.184, 4.244, 7.634], [9.104, 8.027, 10.319], [7.076, 2.248, 11.126], [0.137, 8.243, 9.855], [2.783, 2.219, 8.955], [7.595, 6.258, 13.498], [4.068, 3.263, 9.036], [6.282, 5.261, 10.292], [3.598, 0.368, 7.846], [8.024, 10.09, 8.59], [1.556, 7.485, 10.276], [4.544, 7.227, 12.11], [4.524, 2.376, 6.156], [1.084, 0.961, 5.924], [5.212, 10.276, 5.84], [9.383, 9.387, 6.036], [9.252, 3.708, 10.472], [1.906, 7.565, 15.791], [4.305, 1.545, 12.068], [1.238, 4.073, 6.022], [2.177, 0.593, 8.634], [4.113, 4.438, 7.813], [6.006, 2.263, 15.984], [6.049, 7.687, 5.825], [2.963, 8.275, 10.048], [2.629, 0.649, 5.444], [8.368, 9.523, 10.127], [7.557, 2.622, 15.702], [6.734, 9.429, 7.826], [9.28, 9.691, 7.641], [1.032, 0.646, 7.512], [8.215, 3.595, 9.263], [3.518, 3.776, 13.18], [0.016, 0.354, 12.392], [10.432, 10.447, 5.343], [4.257, 4.004, 6.256], [9.909, 2.259, 10.887], [1.624, 6.264, 9.207], [0.68, 1.236, 11.231], [1.751, 2.317, 11.862], [0.467, 5.274, 8.654], [4.421, 10.473, 12.569], [9.185, 7.436, 11.867], [5.715, 10.314, 13.557], [6.55, 6.152, 6.139], [5.485, 9.851, 24.845], [7.951, 8.432, 23.503], [2.936, 9.974, 24.958], [3.778, 1.752, 20.152], [9.306, 0.966, 19.246], [1.47, 3.095, 21.197], [2.798, 3.159, 19.199], [10.458, 10.002, 25.001], [9.787, 1.428, 24.648], [6.929, 7.948, 19.086], [0.205, 8.28, 22.966], [9.4, 3.234, 20.465], [9.554, 4.765, 24.516], [0.116, 1.385, 22.88], [0.559, 2.665, 15.929], [9.391, 8.217, 18.243], [6.96, 10.14, 21.308], [0.189, 4.871, 22.833], [3.047, 6.632, 24.886], [7.975, 4.58, 23.332], [5.549, 1.155, 20.722], [0.55, 3.091, 24.795], [8.42, 6.457, 24.976], [6.707, 10.036, 23.275], [7.019, 4.736, 18.9], [1.462, 4.835, 19.099], [5.378, 5.007, 22.812], [2.746, 6.498, 19.491], [5.515, 1.376, 23.04], [0.002, 1.312, 17.224], [4.19, 8.314, 24.397], [1.88, 3.087, 23.269], [7.864, 2.787, 19.172], [2.703, 8.341, 22.982], [1.592, 10.038, 23.352], [1.226, 1.773, 18.92], [4.242, 1.128, 24.649], [0.179, 1.505, 20.667], [1.464, 6.477, 21.17], [9.612, 8.107, 24.553], [0.36, 6.517, 24.857], [9.35, 6.086, 20.064], [2.78, 4.879, 23.042], [9.793, 7.834, 15.285], [5.768, 1.818, 25.657], [5.768, 4.965, 20.775], [8.418, 2.387, 17.166], [8.638, 3.037, 25.357], [6.916, 6.406, 23.459], [0.174, 4.839, 20.749], [8.026, 0.947, 23.928], [9.53, 10.253, 16.493], [4.31, 5.015, 24.551], [8.695, 6.092, 15.443], [9.61, 5.617, 17.135], [4.775, 9.848, 20.058], [4.408, 6.976, 20.468], [3.466, 3.092, 24.72], [1.146, 10.284, 21.168], [10.069, 5.511, 13.738], [4.068, 4.626, 19.782], [5.538, 6.844, 24.833], [2.72, 1.223, 23.128], [1.673, 6.542, 23.288], [8.202, 6.519, 18.429], [5.428, 8.401, 22.749], [5.998, 4.37, 25.337], [6.5, 3.076, 20.88], [5.85, 8.323, 20.689], [1.478, 10.358, 16.969], [0.288, 8.626, 16.874], [6.827, 2.885, 24.418], [5.323, 4.67, 16.781], [7.592, 9.965, 17.873], [8.723, 4.552, 11.798], [7.674, 4.232, 15.396], [4.278, 8.856, 16.329], [3.512, 6.443, 17.584], [8.244, 1.855, 14.447], [6.093, 4.281, 12.285], [2.692, 10.159, 19.113], [10.284, 8.313, 20.512], [5.843, 7.926, 14.251], [10.482, 4.607, 10.01], [7.215, 6.811, 16.53], [1.402, 4.846, 16.643], [3.28, 3.238, 17.331], [6.526, 1.349, 19.002], [6.924, 6.544, 21.413], [1.607, 8.004, 18.761], [10.258, 2.911, 13.741], [7.842, 0.498, 12.462], [2.832, 6.012, 13.225], [0.924, 8.892, 13.495], [3.986, 0.769, 15.603], [3.106, 10.09, 13.422]]}, "structure_after_r2SCAN": {"cell_angstrom": [10.5, 10.5, 31.0], "elements": "Si Si O O Si O Si O Si Si O O O O O O Si O O Si O O Si O O O O O Si O O O O Si O O Si Si O O Si O Si Si O O Si Si O O O O O O Si O O O O O O O Si O O Si O Si Si O O Si O O O O O O Hf O Hf O O O Hf O O O O O O O Hf O O Hf O O O Hf O Hf Hf Hf Hf O Hf O Hf Hf O Hf O O O O O Hf O O Hf Hf O O Hf Hf O O O O O O O O O Hf Hf O O O Hf O Hf Hf Sr Sr O O O O O Sr Sr Sr Sr O O Sr O O O O Sr Sr Sr Sr Sr O", "tags": "010100001110000111011110010011111110011000011100010101100011100111101110222111122111211111221222111121221221211221212112212121111211122211211112111111111111111111111111", "positions_angstrom": [[4.026, 0.804, 6.312], [9.001, 5.982, 12.53], [7.85, 9.579, 5.466], [8.131, 7.044, 9.536], [6.425, 9.243, 6.224], [7.815, 1.216, 8.68], [9.622, 6.257, 6.141], [5.628, 2.714, 8.959], [4.468, 8.143, 10.657], [3.356, 2.814, 11.865], [1.468, 7.218, 11.74], [0.784, 2.546, 5.621], [5.471, 4.987, 5.672], [0.204, 5.222, 5.441], [9.85, 6.064, 7.76], [5.514, 7.634, 9.538], [7.104, 2.436, 9.501], [1.438, 0.318, 10.057], [6.724, 6.075, 7.733], [6.605, 6.429, 9.308], [4.213, 6.42, 14.971], [3.817, 3.786, 10.601], [3.514, 7.453, 16.058], [9.876, 7.841, 5.794], [8.093, 5.905, 5.632], [4.844, 9.682, 11.075], [2.8, 4.302, 5.56], [1.184, 4.244, 7.634], [9.137, 8.029, 10.25], [7.15, 2.274, 11.099], [0.156, 8.259, 9.752], [2.787, 2.224, 8.958], [7.636, 6.29, 13.361], [4.068, 3.273, 9.032], [6.324, 5.265, 10.32], [3.598, 0.368, 7.846], [8.024, 10.09, 8.59], [1.578, 7.519, 10.183], [4.524, 7.275, 12.021], [4.524, 2.376, 6.156], [1.084, 0.961, 5.924], [5.212, 10.276, 5.84], [9.383, 9.387, 6.036], [9.257, 3.687, 10.418], [1.927, 7.594, 15.608], [4.344, 1.542, 11.869], [1.238, 4.073, 6.022], [2.177, 0.593, 8.634], [4.113, 4.438, 7.813], [6.032, 2.285, 15.831], [6.049, 7.687, 5.825], [2.976, 8.32, 9.935], [2.629, 0.649, 5.444], [8.384, 9.521, 10.115], [7.572, 2.668, 15.539], [6.734, 9.429, 7.826], [9.28, 9.691, 7.641], [1.032, 0.646, 7.512], [8.232, 3.601, 9.195], [3.614, 3.682, 13.183], [0.035, 0.404, 12.376], [10.432, 10.447, 5.343], [4.257, 4.004, 6.256], [9.954, 2.248, 10.783], [1.644, 6.263, 9.162], [0.712, 1.249, 11.199], [1.777, 2.343, 11.82], [0.467, 5.274, 8.654], [4.454, 10.499, 12.436], [9.269, 7.424, 11.778], [5.724, 10.356, 13.452], [6.55, 6.152, 6.139], [5.527, 9.911, 24.629], [7.993, 8.491, 23.286], [2.978, 10.034, 24.742], [3.826, 1.793, 19.967], [9.355, 1.016, 19.041], [1.523, 3.148, 20.981], [2.845, 3.201, 19.015], [10.5, 10.062, 24.785], [9.829, 1.488, 24.432], [6.967, 7.992, 18.886], [0.246, 8.328, 22.752], [9.458, 3.284, 20.26], [9.596, 4.825, 24.299], [0.154, 1.452, 22.663], [0.606, 2.692, 15.769], [9.417, 8.259, 18.06], [6.991, 10.19, 21.091], [0.238, 4.922, 22.621], [3.089, 6.692, 24.67], [8.017, 4.64, 23.115], [5.609, 1.206, 20.492], [0.593, 3.151, 24.579], [8.462, 6.517, 24.76], [6.749, 10.096, 23.059], [7.055, 4.786, 18.707], [1.495, 4.867, 18.887], [5.426, 5.038, 22.595], [2.768, 6.538, 19.279], [5.557, 1.435, 22.823], [0.038, 1.339, 17.05], [4.232, 8.374, 24.18], [1.922, 3.147, 23.053], [7.92, 2.842, 18.974], [2.745, 8.401, 22.766], [1.634, 10.097, 23.136], [1.28, 1.809, 18.72], [4.284, 1.188, 24.433], [0.224, 1.558, 20.458], [1.501, 6.53, 20.957], [9.654, 8.166, 24.337], [0.402, 6.577, 24.641], [9.39, 6.135, 19.882], [2.822, 4.939, 22.825], [9.807, 7.868, 15.12], [5.81, 1.878, 25.441], [5.822, 5.0, 20.564], [8.464, 2.465, 16.977], [8.68, 3.097, 25.141], [6.958, 6.466, 23.242], [0.22, 4.89, 20.543], [8.068, 1.007, 23.711], [9.558, 10.29, 16.307], [4.352, 5.075, 24.334], [8.711, 6.133, 15.291], [9.626, 5.626, 16.968], [4.87, 9.918, 19.734], [4.414, 7.069, 20.235], [3.508, 3.152, 24.503], [1.194, 10.335, 20.966], [10.116, 5.518, 13.637], [4.105, 4.684, 19.595], [5.581, 6.904, 24.616], [2.762, 1.283, 22.911], [1.716, 6.601, 23.072], [8.235, 6.561, 18.256], [5.451, 8.475, 22.523], [6.04, 4.43, 25.121], [6.563, 3.117, 20.672], [5.87, 8.385, 20.463], [1.516, 10.39, 16.778], [0.314, 8.662, 16.696], [6.869, 2.944, 24.201], [5.337, 4.689, 16.607], [7.577, 9.988, 17.64], [8.747, 4.52, 11.755], [7.647, 4.274, 15.202], [4.323, 8.848, 16.12], [3.53, 6.457, 17.379], [8.266, 1.893, 14.297], [6.184, 4.224, 12.322], [2.731, 10.192, 18.923], [10.323, 8.368, 20.313], [5.85, 7.955, 14.112], [10.484, 4.627, 10.015], [7.237, 6.865, 16.362], [1.438, 4.872, 16.427], [3.326, 3.256, 17.151], [6.59, 1.408, 18.783], [6.946, 6.599, 21.195], [1.625, 8.041, 18.55], [10.275, 2.934, 13.61], [7.882, 0.461, 12.395], [2.876, 5.924, 13.02], [0.988, 8.908, 13.386], [3.994, 0.825, 15.435], [3.122, 10.152, 13.271]]}, "run_times": ["melt and quench of 2 cells with the learned potential PET-MAD, 64 runs (168 atoms): 3,206 to 5,577 s each on 4 vCPUs (AMD EPYC, Intel Xeon).", "r²SCAN relaxation, 128 runs (168 atoms): 98 to 1,326 s each on 16 vCPUs (AMD EPYC, Intel Xeon).", "HSE06 single point, 4 runs (168 atoms): 426 to 1,154 s each on 16 vCPUs (AMD EPYC, Intel Xeon)."]}